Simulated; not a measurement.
{"formula": "Fr2PuO4", "space_group": "I4/mmm", "property": "magnetic ground state among collinear orders", "method": {"name": "r²SCAN+U (U = 1 eV on Pu)", "program": "dft", "known_error": "Our tests don't give its error for the magnetic order of a compound of Np or Pu, and it can choose the wrong order, or give one to a crystal that really has none."}, "notes": ["The moments are spins alone, and a site's is that within a sphere whose radius is about 0.4 of its atom's shortest bond.", "A label such as O2 counts that element's sites, in the structure's order.", "The values with spin–orbit coupling rest on a further run, with no atom moved and the spins started along c. All the others leave it out. A small change in an actinide's spin doesn't show that the coupling matters little.", "Nearly all the compounds of Fr from which the hull is built are copies of like elements' compounds, so a missing competing phase is likelier than usual.", "The moments on plutonium are the spins alone, without the orbital moment, which opposes the spin and is usually as large or larger. The real moments on plutonium, and their order, may be quite different, or they may vanish."], "caution": "Some of these results are doubtful; see the notes after them.", "values": {"magnetic_order": "antiferromagnetic", "kind_of_order_is_decided_in_this_method": true, "net_moment_μB_per_formula_unit": 0.0, "site_moments_μB": {"Pu": [1.86, -1.86], "O2": [0.11, -0.11]}, "with_spin_orbit": {"sizes_of_spin_moments_μB": {"Pu": 1.69}}, "without_it_on_the_same_k_points": {"sizes_of_spin_moments_μB": {"Pu": 1.86}}, "list_of_orders": [{"order": "the ground state's order (spins opposed in all of the Pu–Pu pairs at 4.43 Å, none at 6.27 Å and none at 8.27 Å)", "energy_meV_per_magnetic_atom": -12.2}, {"order": "spins opposed in all of the Pu–Pu pairs at 4.43 Å, none at 6.27 Å and all at 8.27 Å", "energy_meV_per_magnetic_atom": -12.2}, {"order": "spins opposed in half of the Pu–Pu pairs at 4.43 Å, half at 6.27 Å and all at 8.27 Å", "energy_meV_per_magnetic_atom": -6.2}, {"order": "spins opposed in half of the Pu–Pu pairs at 4.43 Å, half at 6.27 Å and none at 8.27 Å", "energy_meV_per_magnetic_atom": -6.1}, {"order": "parallel spins", "energy_meV_per_magnetic_atom": 0}]}, "structure": {"cell": {"a": 4.428, "c": 15.357}, "sites": [["Fr", "4e", 0, 0, 0.3484], ["Pu", "2a", 0, 0, 0], ["O", "4c", 0, 0.5, 0], ["O", "4e", 0, 0, 0.1215]], "relaxed_in": "r²SCAN+U (U = 1 eV on Pu)", "starting_structure": "a guess, made by putting other elements into another crystal's structure, with its cell estimated from like compounds, by learned potentials and a fit to DFT's volumes"}, "ground_state": {"method": "r²SCAN+U", "program": "dft", "energy_above_hull_meV_per_atom": 0}, "notes_on_the_results": {"notes": ["By their coarse meshes of k-points, the list's energies can be several meV off.", "Spins are opposed in all of the Pu–Pu pairs at 4.43 Å and in none at 6.26 Å. The spins form alternating (110) layers, 3.1 Å apart. The pairs that O bridges at over 140° are Pu–O–Pu at 4.43 Å (180°), all opposed.", "This is the lowest state found from nine collinear starts. The list's distances and energies, per Pu, are from rougher runs with fewer k-points, on the structure relaxed from parallel spins. With the two compared states relaxed and with the full k-points, this state lies 12.3 meV per Pu below parallel spins. The list leaves out further states, from −5.8 up.", "An order of the f orbitals strains the crystal by up to 0.3% and shifts atoms by up to 0.03 Å, which is averaged out in the structure that is given.", "The electrons with a U may settle in several states, and this is the lowest that a search found in this cell. The orbitals with a U have less symmetry than the starting structure, and the atoms were free to follow. A run that starts from free atoms' orbitals, with high parallel spins, ends instead in another insulating state. Before DFT's relaxation, which may have begun from a structure that a learned potential had relaxed, that lies 11 meV per atom above the lowest state that a search of the orbitals finds."]}}